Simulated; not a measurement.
{"property": "hyperfine couplings of a paramagnetic defect, as ESR and ENDOR would see them", "host": "α-quartz SiO₂", "formula": "SiO2", "defect": "C on a site of O next to N on a site of O", "symbol": "C_O–N_O", "charge": 0, "spin_S": "1/2", "method": "Every coupling is calculated by DFT, and not measured, in the plane-wave PAW program VASP 6.6.1 (a patched build), with the tensors as in Szász, Hornos, Marsman and Gali (Phys. Rev. B 88, 075202). Each is under its method's name: the screened hybrid HSE06; DD-PBE0, an unscreened hybrid with a share of 1/ε∞ = 0.417 of exact exchange (with ε∞ from r²SCAN in our DFT code); the meta-GGA r²SCAN; or the GGA PBEsol. With less exact exchange a trapped carrier tends to spread further. The cell has 144 sites, on r²SCAN's lattice from our DFT code, with the Γ point alone, a cutoff of 400 eV and the PAW files C, N, O and Si_GW. The starting structure and the spin came from an earlier search over sites, shapes and spins, in r²SCAN and HSE06 in our DFT code. HSE06 relaxed it at that spin, aiming at forces under 0.05 eV/Å. Each method was then made self-consistent at that one structure and spin, from HSE06's orbitals. The contact term includes VASP's perturbative term for the core's polarisation at C, N and O, which VASP finds with a GGA's potential in every method. It leaves out the frozen core's polarisation at Si. The calculation is scalar-relativistic, with no spin–orbit coupling, and so has no g shift and no orbital term. It has no vibrations either. Nuclear spins, moments and abundances are from EasySpin's table, after Stone (IAEA INDC(NDS)-0658 and 0650).", "lab_check": "For nuclei other than transition-metal guests' own, the method passed its check against 73 measured couplings of 45 centres: HSE06's median error in a coupling's size was 7%, with 65 within 30%. DD-PBE0's was 7%, r²SCAN's 10% and PBEsol's 19%. HSE06's median error in 16 measured quadrupole couplings' sizes was 8%, and 58 of 71 centres had the point group of their source's model. Signs weren't checked, and many of the measured values were read from abstracts or from others' tables. Another 8 measured centres have no finished calculation.", "known_error": "In tests in HSE06 on a few centres, the largest coupling of the atom with the most spin changed by up to 7% in a cell twice as large (5 centres, in SiC, AlN, Si₃N₄ and HfO₂), by up to 3% with a higher cutoff and finer grids (9 centres), and by under 1% when relaxed further (10). In the first two of those tests, weaker couplings changed by up to 11% and 6%. All of those were at the Γ point. For five more centres in smaller cells of InGaZnO₄, In₂O₃ and ZnO, three of them at a mean-value point, the higher cutoff and finer grids changed none by over 4%. In narrower gaps the spin reaches further, and the errors are larger: for Se⁺ in Si, in PBEsol, 512 sites on a mesh changed the nearest Si's coupling by about 20%, and a weaker one by over a factor of two. Each PAW file was tested on a few small radicals or free ions, against all-electron X2C in PySCF in the same functional, with the coupling's operator by our own code. Each isotope below has VASP's error in a for the worst test with s-like spin, and for the worst with pure p or d spin, whose a comes from polarisation alone, where there was such a test. Those errors are percentages of the all-electron HSE06 value, and a positive one lies on the side away from zero. With p or d spin, much of r²SCAN's and PBEsol's difference from HSE06 in a is this error in the core's treatment, so b and the atoms' spins compare the functionals more fairly. The field gradients weren't tested in that way. Quadrupole couplings of B, Zn, Ga, Ge and In may be somewhat off. Searching 61 defects again, with three times the random moves, found a lower state at 7 of their 183 stable charges (4%).", "definitions": "Couplings are for H = S·A·I, with the state's whole spin S, and include the sign of the isotope's magnetic moment. The isotropic part a is the contact term. The axial part b is half of the dipolar principal value of largest size, so an axial tensor has a + 2b along its axis and a − b across it. At g = 2, 28.0 MHz splits a line by 1 mT. Vzz is the electric field gradient's principal value of largest size, and η is |Vxx − Vyy|/|Vzz|. In the methods other than HSE06, b and Vzz are from the principal values whose axes lie nearest to HSE06's. An atom's spin is the net spin, in electrons, of all the space that is nearer to it than to any other atom, so a vacancy's is shared among its neighbours. The parts by angular momentum are those within its PAW sphere, which misses much of a diffuse orbital and can take in some of a neighbour's. Places are in Å from the defect's middle. They and the axes are in the Cartesian frame of the primitive cell below. A small v is a vacancy.", "structure_in_HSE06": {"in_words": "One C lies between the sites, with 1 N at 1.45 Å and 2 Si at 1.86 to 1.87 Å. One N lies 0.57 Å from a 2-fold site of O, with 1 C at 1.45 Å and 2 Si at 1.75 to 1.76 Å. A 2-fold site of O is empty, 1.41 Å from the C and 2.83 Å from the N. Those two atoms are 1.45 Å apart.", "atoms_as_element_x_y_z_spin": ["C -0.01 -0.06 -0.13 0.67", "N -1.20 -0.49 0.59 0.17", "Si -0.65 -1.21 2.08 0.01", "Si -2.88 -0.68 0.08 0.02", "Si -0.14 1.10 -1.57 0.02", "Si 1.45 -1.11 0.36 0.02", "O 1.20 1.68 -2.32 0.00"]}, "spin_on_all_atoms_by_element": {"HSE06": {"C": 0.67, "N": 0.17, "O": 0.09, "Si": 0.07}, "DD-PBE0": {"C": 0.69, "N": 0.16, "O": 0.08, "Si": 0.06}, "r²SCAN": {"C": 0.67, "N": 0.17, "O": 0.1, "Si": 0.07}, "PBEsol": {"C": 0.61, "N": 0.19, "O": 0.11, "Si": 0.09}}, "isotopes": {"¹³C": {"I": "1/2", "γ/2π_MHz/T": 10.708, "natural_abundance_percent": 1.07, "tests_on_radicals": {"with s-like spin": {"all_electron_a_in_HSE06_MHz": 288, "VASP's_error_percent": {"HSE06": 1, "r²SCAN": 9, "PBEsol": 5}}, "with pure p spin": {"all_electron_a_in_HSE06_MHz": 83.2, "VASP's_error_percent": {"HSE06": 5, "r²SCAN": 40, "PBEsol": 19}}, "VASP's_error_in_b_in_HSE06_percent": 3}}, "¹⁴N": {"I": "1", "γ/2π_MHz/T": 3.078, "Q_barn": 0.02044, "natural_abundance_percent": 99.632, "tests_on_radicals": {"with s-like spin": {"all_electron_a_in_HSE06_MHz": 127, "VASP's_error_percent": {"HSE06": 2, "r²SCAN": 13, "PBEsol": 5}}, "with pure p spin": {"all_electron_a_in_HSE06_MHz": 26.2, "VASP's_error_percent": {"HSE06": 6, "r²SCAN": 67, "PBEsol": 22}}, "VASP's_error_in_b_in_HSE06_percent": 3}}, "²⁹Si": {"I": "1/2", "γ/2π_MHz/T": -8.465, "natural_abundance_percent": 4.6832, "tests_on_radicals": {"with s-like spin": {"all_electron_a_in_HSE06_MHz": -416, "VASP's_error_percent": {"HSE06": 1, "r²SCAN": -5, "PBEsol": 2}}, "with pure p spin": {"all_electron_a_in_HSE06_MHz": -145, "VASP's_error_percent": {"HSE06": 3, "r²SCAN": -15, "PBEsol": 8}}, "VASP's_error_in_b_in_HSE06_percent": -1}}, "¹⁷O": {"I": "5/2", "γ/2π_MHz/T": -5.774, "Q_barn": -0.0256, "natural_abundance_percent": 0.038, "tests_on_radicals": {"with s-like spin": {"all_electron_a_in_HSE06_MHz": -275, "VASP's_error_percent": {"HSE06": 3, "r²SCAN": 15, "PBEsol": 6}}, "with pure p spin": {"all_electron_a_in_HSE06_MHz": -58.8, "VASP's_error_percent": {"HSE06": 5, "r²SCAN": 69, "PBEsol": 19}}, "VASP's_error_in_b_in_HSE06_percent": 2}}}, "about_the_shells": "No symmetry was imposed on the runs. The approximate point group has those of the crystal's operations that keep the nearby atoms within 0.07 Å (0.2 Å in a flexible network, if its bonds match), and the main spins and their couplings within 15%, in HSE06 or on a mesh if one was run. Spins and tensors are averaged over it, since the supercell and its k-point often have less symmetry than the defect. Where they split like nuclei by more than that, the group found is too low. A shell is the nuclei of one element that lie about as far from the defect's middle and whose principal values match within about 5% of the largest, by symmetry or by chance. Its values are their mean, and its place, neighbours and axis are those of one of them. Only the defect's own atoms, those with the most spin and the most strongly coupled are given, and none that lies nearly as close to the defect's image in the next cell. The values are for one frozen structure, whose spin can be gathered on fewer atoms than ESR finds. A real centre that hops or tunnels between like distortions shows their average, and one on another of the host's sites may differ.", "approximate_point_group": "C1", "shells": [{"nucleus": "¹³C", "count": 1, "role": "the defect's own and the one with the most spin in HSE06", "place_Å": "-0.01 -0.06 -0.13", "neighbours": "1 N at 1.45 Å and 2 Si at 1.86 to 1.87 Å", "spin_on_each_atom": {"HSE06": 0.667, "DD-PBE0": 0.695, "r²SCAN": 0.669, "PBEsol": 0.611}, "spin_in_its_sphere_in_HSE06": {"s": 0.021, "p": 0.329}, "isotropic_a_MHz": {"HSE06": 69.0, "DD-PBE0": 84.0, "r²SCAN": 119, "PBEsol": 44.3}, "core's_part_of_a_in_HSE06_MHz": -71.3, "axial_b_MHz": {"HSE06": 61.7, "DD-PBE0": 63.6, "r²SCAN": 64.4, "PBEsol": 55.9}, "principal_values_in_HSE06_MHz": [192, 8.06, 6.55], "axis_of_b_in_HSE06": "0.13 0.74 0.65"}, {"nucleus": "¹⁴N", "count": 1, "role": "the defect's own", "place_Å": "-1.20 -0.49 0.59", "from_the_nearest_atom_with_the_most_spin_Å": 1.45, "neighbours": "1 C at 1.45 Å and 2 Si at 1.75 to 1.76 Å", "spin_on_each_atom": {"HSE06": 0.174, "DD-PBE0": 0.162, "r²SCAN": 0.171, "PBEsol": 0.193}, "spin_in_its_sphere_in_HSE06": {"s": 0.004, "p": 0.107}, "isotropic_a_MHz": {"HSE06": 4.95, "DD-PBE0": 6.38, "r²SCAN": 11.0, "PBEsol": 1.71}, "core's_part_of_a_in_HSE06_MHz": -8.99, "axial_b_MHz": {"HSE06": 9.58, "DD-PBE0": 9.2, "r²SCAN": 9.38, "PBEsol": 10.0}, "principal_values_in_HSE06_MHz": [24.1, -4.85, -4.42], "axis_of_b_in_HSE06": "-0.03 0.83 0.55", "quadrupole_coupling_eQVzz/h_MHz": {"HSE06": 3.03, "DD-PBE0": 3.13, "r²SCAN": 3.12, "PBEsol": 2.79}, "η_in_HSE06": 0.85}, {"nucleus": "²⁹Si", "count": 1, "place_Å": "-0.14 1.10 -1.57", "from_the_nearest_atom_with_the_most_spin_Å": 1.86, "neighbours": "3 O at 1.62 to 1.64 Å and 1 C at 1.86 Å", "spin_on_each_atom": {"HSE06": 0.021, "DD-PBE0": 0.019, "r²SCAN": 0.017, "PBEsol": 0.025}, "spin_in_its_sphere_in_HSE06": {"s": -0.005, "p": -0.004, "d": 0.009}, "isotropic_a_MHz": {"HSE06": 45.2, "DD-PBE0": 51.3, "r²SCAN": 47.0, "PBEsol": 35.9}, "axial_b_MHz": {"HSE06": -1.7, "DD-PBE0": -1.74, "r²SCAN": -1.74, "PBEsol": -1.69}, "principal_values_in_HSE06_MHz": [48.0, 45.9, 41.8], "axis_of_b_in_HSE06": "0.19 0.76 0.63"}, {"nucleus": "²⁹Si", "count": 1, "place_Å": "1.45 -1.11 0.36", "from_the_nearest_atom_with_the_most_spin_Å": 1.87, "neighbours": "3 O at 1.62 to 1.64 Å and 1 C at 1.87 Å", "spin_on_each_atom": {"HSE06": 0.023, "DD-PBE0": 0.021, "r²SCAN": 0.02, "PBEsol": 0.027}, "spin_in_its_sphere_in_HSE06": {"s": -0.003, "d": 0.008}, "isotropic_a_MHz": {"HSE06": 31.8, "DD-PBE0": 38.2, "r²SCAN": 32.5, "PBEsol": 22.4}, "axial_b_MHz": {"HSE06": -3.26, "DD-PBE0": -3.25, "r²SCAN": -3.32, "PBEsol": -3.28}, "principal_values_in_HSE06_MHz": [36.8, 33.2, 25.3], "axis_of_b_in_HSE06": "0.68 0.35 0.65"}, {"nucleus": "¹⁷O", "count": 1, "place_Å": "1.78 -2.07 -0.90", "from_the_nearest_atom_with_the_most_spin_Å": 2.81, "neighbours": "2 Si at 1.61 to 1.62 Å", "spin_on_each_atom": {"HSE06": 0.02, "DD-PBE0": 0.019, "r²SCAN": 0.021, "PBEsol": 0.022}, "spin_in_its_sphere_in_HSE06": {"s": 0.003, "p": 0.01}, "isotropic_a_MHz": {"HSE06": -24.2, "DD-PBE0": -23.6, "r²SCAN": -26.6, "PBEsol": -25.8}, "core's_part_of_a_in_HSE06_MHz": 1.37, "axial_b_MHz": {"HSE06": -2.52, "DD-PBE0": -2.43, "r²SCAN": -2.82, "PBEsol": -2.74}, "principal_values_in_HSE06_MHz": [-29.3, -21.8, -21.6], "axis_of_b_in_HSE06": "0.82 -0.57 0.07", "quadrupole_coupling_eQVzz/h_MHz": {"HSE06": -5.49, "DD-PBE0": -5.59, "r²SCAN": -5.22, "PBEsol": -5.18}, "η_in_HSE06": 0.14}, {"nucleus": "²⁹Si", "count": 1, "place_Å": "-2.88 -0.68 0.08", "from_the_nearest_atom_with_the_most_spin_Å": 2.94, "neighbours": "3 O at 1.61 to 1.63 Å and 1 N at 1.76 Å", "spin_on_each_atom": {"HSE06": 0.015, "DD-PBE0": 0.014, "r²SCAN": 0.015, "PBEsol": 0.018}, "spin_in_its_sphere_in_HSE06": {"s": 0.001, "p": 0.004, "d": 0.005}, "isotropic_a_MHz": {"HSE06": -8.26, "DD-PBE0": -7.31, "r²SCAN": -9.03, "PBEsol": -9.44}, "axial_b_MHz": {"HSE06": -2.32, "DD-PBE0": -2.24, "r²SCAN": -2.39, "PBEsol": -2.44}, "principal_values_in_HSE06_MHz": [-12.9, -6.29, -5.59], "axis_of_b_in_HSE06": "0.89 -0.46 0.00"}, {"nucleus": "¹⁷O", "count": 1, "place_Å": "-0.98 0.28 -2.68", "from_the_nearest_atom_with_the_most_spin_Å": 2.75, "neighbours": "2 Si at 1.61 to 1.62 Å", "spin_on_each_atom": {"HSE06": 0.019, "DD-PBE0": 0.018, "r²SCAN": 0.021, "PBEsol": 0.022}, "spin_in_its_sphere_in_HSE06": {"s": 0.001, "p": 0.014}, "isotropic_a_MHz": {"HSE06": -5.18, "DD-PBE0": -5.74, "r²SCAN": -5.85, "PBEsol": -4.32}, "core's_part_of_a_in_HSE06_MHz": 2.52, "axial_b_MHz": {"HSE06": -3.39, "DD-PBE0": -3.27, "r²SCAN": -3.83, "PBEsol": -3.68}, "principal_values_in_HSE06_MHz": [-12.0, -1.83, -1.74], "axis_of_b_in_HSE06": "0.44 -0.44 0.78", "quadrupole_coupling_eQVzz/h_MHz": {"HSE06": -5.02, "DD-PBE0": -5.12, "r²SCAN": -4.77, "PBEsol": -4.73}, "η_in_HSE06": 0.33}, {"nucleus": "²⁹Si", "count": 1, "place_Å": "2.76 -3.14 -1.59", "from_the_nearest_atom_with_the_most_spin_Å": 4.4, "neighbours": "4 O at 1.61 Å", "spin_on_each_atom": {"HSE06": 0.002, "DD-PBE0": 0.002, "r²SCAN": 0.002, "PBEsol": 0.003}, "spin_in_its_sphere_in_HSE06": {"s": 0.001, "p": 0.001}, "isotropic_a_MHz": {"HSE06": -7.57, "DD-PBE0": -6.66, "r²SCAN": -8.37, "PBEsol": -9.54}, "axial_b_MHz": {"HSE06": -0.63, "DD-PBE0": -0.6, "r²SCAN": -0.67, "PBEsol": -0.69}, "principal_values_in_HSE06_MHz": [-8.84, -6.96, -6.92], "axis_of_b_in_HSE06": "-0.48 0.66 0.57"}], "agreement_between_methods": {"about": "Each is against HSE06. The overlap is 1 − Σ|s − s′|/Σ(|s| + |s′|) over all atoms, and is 1 where their spins are the same. The counts and the mean are over the shells above that have a principal value of 5 MHz or more in HSE06, and the mean is of the changes' sizes, in the principal value whose axis lies nearest to that of HSE06's largest.", "DD-PBE0": {"overlap_of_the_atoms'_spins": 0.97, "shells_with_the_same_sign_of_a": "8 of 8", "same_strongest_shell": true, "mean_change_in_the_largest_principal_value_percent": 9}, "r²SCAN": {"overlap_of_the_atoms'_spins": 0.99, "shells_with_the_same_sign_of_a": "8 of 8", "same_strongest_shell": true, "mean_change_in_the_largest_principal_value_percent": 12}, "PBEsol": {"overlap_of_the_atoms'_spins": 0.94, "shells_with_the_same_sign_of_a": "8 of 8", "same_strongest_shell": true, "mean_change_in_the_largest_principal_value_percent": 15}}, "host_crystal": {"space_group": "P3_221", "primitive_cell_Å": ["4.9192 0.0000 0.0000", "-2.4596 4.2602 0.0000", "0.0000 0.0000 5.4160"], "supercell_matrix": [[-2, 1, 0], [-2, -3, 0], [2, 1, 2]], "nearest_image_Å": 13}, "run_times": ["a rough start in PBEsol or PBEsol+U, an HSE06 relaxation, and the couplings in HSE06 and then in the three other methods, in VASP (144 atoms): 2,474 s on 16 vCPUs (Intel Xeon)."]}